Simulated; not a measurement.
{"defect": "a vacancy of O", "passivant": "H and OH", "place": "0.3 Å into the Si from interface 1, Si(001) under SiO₂", "stack": "SiO₂ on Si(001) (model 3)", "series": ["the passivants of one O vacancy (at O208, a vacancy of O) in a stack of SiO₂ on Si(001) (model 3), by the passivant", "H and OH at the O vacancy of amorphous SiO₂ in a stack of SiO₂ on Si(001) (model 3), by its depth at interface 1, Si(001) under SiO₂", "H and OH, at the vacancy that O208 leaves in a stack of SiO₂ on Si(001) (model 3), and in stacks of the same bonding, by the channel's share of Ge"], "model": "The clean cell has 208 atoms and is 10.9 × 10.9 Å in the plane. It repeats 18 Å of Si and 12 Å of amorphous SiO₂, with no vacuum. In the plane the Si has r²SCAN's lattice constant (a = 5.444 Å). The film is one small, fully bonded network of about 2.2 g/cm³, which stands in for the glass. The channel's atoms with one, two and three bonds to O number 2, 5 and 2 at interface 1, and 2, 5 and 0 at interface 2. The cell is one of 48 networks that were annealed by switching bonds under a model of springs, with six H atoms on chosen sorts of site. The learned potential PET-MAD relaxed the lowest, and r²SCAN chose among eight for a low energy, a clean gap, a small field in the channel and a usual density. The cell was aged until 47 anneals and pushes with PET-MAD proposed nothing that r²SCAN put 0.01 eV lower. r²SCAN then relaxed its atoms and its period. A real interface has many local structures, and this is only one. The disorder of so small a cell leaves a built-in field of about 0.5 V/nm in the film, in HSE06, which shifts its levels with depth.", "method": "Plane-wave PAW DFT in our DFT code, with waves that fade out about a cutoff of 510 eV and end at 561, the one k-point (¼, ¼, ¼) and 0.01 eV of Gaussian smearing. The meta-GGA r²SCAN and the screened hybrid HSE06 each relaxed all the atoms, at a fixed lattice. The learned potential PET-MAD, which knows no charge, relaxed 46 starts of the bare defect and 58 with the passivant, and proposed their forms. Rough neutral single points, and then the relaxed states' orbitals, suggested which charges could be stable with the Fermi level between about -1.6 and 2.7 eV on HSE06's scale below. No charge past ±4 was tried, nor past ±2 in a cell that differs from the clean one only by an O atom or an added H. r²SCAN relaxed the likeliest forms, and any that were built by rule, with the charge +2, +1 or 0 when bare and +2, +1 or 0 with the passivant. In each charge that the bare defect or the passivated one held, it also relaxed any new form among the lowest two that another learned potential found from those forms and 32 or more distortions. For the bare and the passivated defect that search had two rounds, whose starts and forms are counted together, repeats included. The second had more and other distortions, and handed up to twice as many forms to r²SCAN. HSE06 relaxed the lowest of them, and further starts. Each charge's lowest state was then solved again with a free spin and a search for lower electronic states. A charge counts only if it stays at the defect, and its periodic images are removed by this study's own solution of Komsa and Pasquarello's model for layered dielectrics. The single points are only of the charges that HSE06 holds. So small a cell can't show a shallow level. A layer's band edges are calculated apart, in the same functional on a k-mesh, and lined up by the potential at its inner atoms. They are the bulk material's, and lack a thin layer's confinement, though a monolayer's are those of the lone sheet. A crystal's have r²SCAN's shift from spin–orbit coupling, which nothing else has, and a glass's lie in the tails of its bands. No energy has vibrations or temperature.", "known_errors": "Against 10 measured activation energies of H₂'s reaction with dangling bonds and of the H's loss, with zero-point terms, HSE06 was 0.35 eV off on average (16% of their size). That missed our marks, but beat predicting no change between like cases. The others' mean misses were: HISS 0.36 eV (17%), r²SCAN 0.39 eV (18%). At the Si and Ge of a channel, its barriers counted from H₂ in the gas were on average 0.33 eV too low (21%), and its energies to free an H atom 0.48 eV too high (18%). Some of the measured barriers count from H₂ dissolved in the oxide, which could move that first error by 0.1 eV (6%) either way. Those are all in Si, SiGe, SiC or SiO₂, and no other material's, passivant's or step's energy was checked. r²SCAN's anharmonic X–H stretches were on average 2.6% from 12 measured ones, some of them on free surfaces. That failed our check, as it did no better between like cases than predicting no change. Against 10 measured levels of dangling bonds at Si and SiC under SiO₂, HSE06 was 0.58 eV off on average (28% of the gap). That failed our check, as it did no better between like cases than predicting no change. On Si its +1/0 levels were on average 0.31 eV too low (28%), and its 0/−1 levels 0.13 eV too high (12%). On SiC those of a C adatom over a second-layer C, which may not be the measured centre, were 2.01 eV too high (62%). Against 46 measured levels of main-group defects in bulk crystals, placed in the middle of such stacks' channels, HSE06 gave a value for 43, and was 0.13 eV off on average (7% of the gap). That missed our marks, but beat predicting no change between like cases. Against 24 measured levels of transition metals placed likewise, HSE06 was 0.18 eV off on average (13% of the gap). That passed our check. Against 9 measured levels in insulators, which are less surely assigned, HSE06 gave a value for 7, and was 0.54 eV off on average (8% of the insulator's calculated gap), mostly too low. That missed our marks, but beat predicting no change between like cases. Against 36 measured valence offsets at insulators, HSE06 was 0.73 eV off on average (36% of their size), mostly too low. That missed our marks, but beat predicting no change between like cases. HSE06's isotropic hyperfine couplings were a median of 22% from 9 measured ones. That missed our marks, but beat predicting no change between like cases. This stack's HSE06 barrier for holes from Si into amorphous SiO₂, as a mean over its interfaces, is 0.69 eV (15%) under the median of 4 laboratories' measurements. This stack's HSE06 barrier for electrons from the valence edge of Si into amorphous SiO₂, as a mean over its interfaces, is 0.55 eV (13%) under the median of 2 laboratories' measurements. A 4×4 k-mesh moved r²SCAN's formation energies of seven defects by up to 0.03 eV (about 1%) in a stack on Si that is 12 Å wide, and a Si vacancy's by 0.18 eV (about 5%) in one of 11 Å. The search for forms had one round unless the method says two, and it can miss a lower one, above all in a glass. After one round, a harder search put some charge over 0.1 eV lower in r²SCAN in 18 of 70 random defects, by 0.55 eV on average (19% of those formation energies) and up to 1.3. After two, a third round did so in 8 of 50 others, by 0.47 eV on average (23% of those formation energies) and up to 1.0. A state with fewer than two unpaired electrons had our DFT code's light search for lower electronic states, and its standard one lowered none of 180 such states. In 139 defects, VASP's r²SCAN levels on the same structures differed by 0.02 eV on average (0.8% of the first layer's HSE06 gap). In 73 cases drawn at random, a wider search from another seed found a passivated form over 0.1 eV lower in r²SCAN for 21, by up to 3.44 eV (74% of its binding energy). In 69 cases, VASP's r²SCAN binding energy on the same structures differed by 0.03 eV on average (0.5%).", "notes": ["In each charge the search preferred forms in which each group stays whole. One with other bonds can be lower.", "Bare: Other charges were tried only in r²SCAN, which gave none that HSE06 took up. This cell can't show a shallow level.", "With the passivant: Other charges were tried only in r²SCAN, which gave none that HSE06 took up. This cell can't show a shallow level."], "conventions": "Edges, levels and orbitals count from each functional's own valence edge of Si, where that layer comes nearest to the bare defect. A built-in field makes that edge vary with depth, which moves any energy that changes the charge. A binding energy is what it takes to remove the passivant, and a reaction energy is negative where passivation gives energy off. An energy at an edge or at mid-gap has the Fermi level there in Si, and each defect in its lowest held charge. Atoms keep their numbers in the clean stack, added ones follow those, and z runs across the layers. Each near atom is at its periodic image nearest the defect, so a bond may cross the cell's edge. An IAO charge is an atom's charge in our DFT code's intrinsic atomic orbitals.", "band_edges_eV": {"HSE06": {"Si": {"valence": 0.0, "conduction": 1.13}, "amorphous SiO₂": {"valence": -3.43, "conduction": 4.05}}, "HISS": {"Si": {"valence": 0.0, "conduction": 1.41}, "amorphous SiO₂": {"valence": -3.92, "conduction": 4.62}}, "TASK": {"Si": {"valence": 0.0, "conduction": 1.0}, "amorphous SiO₂": {"valence": -3.24, "conduction": 5.26}}, "r²SCAN": {"Si": {"valence": 0.0, "conduction": 0.76}, "amorphous SiO₂": {"valence": -2.85, "conduction": 3.52}}, "G₀W₀ from HSE06, in the bulk crystal, on HSE06's scale, with no like correction to the defect's levels": {"known_error": "G₀W₀'s edges aren't shown to be better than the hybrids'. It has no vertex terms or vibrations, its gap of Si is 1.41 eV, or 26% over the 1.12 measured at room temperature, and a start from r²SCAN made seven crystals' gaps 6 to 15% narrower.", "Si": {"valence": -0.55, "conduction": 0.86}}}, "binding_energy_eV": {"against a free H atom and a free OH radical": {"with both in charge 0": {"HSE06": 6.4, "HISS": 6.61, "r²SCAN": 6.62}, "at the valence edge": {"HSE06": 6.4, "HISS": 6.61, "r²SCAN": 6.62}, "at mid-gap": {"HSE06": 6.4, "HISS": 6.61, "r²SCAN": 6.62}, "at the conduction edge": {"HSE06": 6.4, "HISS": 6.61, "r²SCAN": 6.62}}}, "reaction_energy_at_mid-gap_eV": {"exchanging atoms with H₂ molecules and O₂ molecules": {"HSE06": -3.74, "HISS": -4.12, "r²SCAN": -3.83}, "from H₂O": {"HSE06": -1.13, "HISS": -1.36, "r²SCAN": -1.35}}, "effect on the gap of Si": {"bare, it is neutral across the gap; with the passivant, it is neutral across the gap": ["HSE06", "HISS", "r²SCAN"]}, "lowest_held_charges_as_the_Fermi_level_rises_through_that_gap": {"bare": {"HSE06": ["0"], "HISS": ["0"], "TASK": ["0"], "r²SCAN": ["0"]}, "passivated": {"HSE06": ["0"], "HISS": ["0"], "r²SCAN": ["0"]}}, "charge_transition_levels_eV": {"bare": "No deep level was found.", "passivated": "No deep level was found."}, "agreement_of_the_functionals": {"spread_of_the_binding_energy_at_mid-gap": "0.22 eV, or 3% of HSE06's binding energy", "all_give_the_reaction_with_the_elements_one_sign": true, "all_give_one_effect_on_the_gap": true}, "bare_at_mid-gap_in_HSE06": [{"charge": "0", "net_spin_moment_mu_B": 0, "atoms": [{"atom": "Si99", "bonds_angstrom": {"O190": 1.658, "Si92": 2.367, "Si91": 2.371, "Si98": 2.606}, "bond_angles_degrees": [98.3, 104.6, 105.4, 108.0, 110.7, 127.7], "iao_charge": 0.57, "iao_charge_in_the_clean_stack": 1.09}, {"atom": "Si98", "bonds_angstrom": {"O203": 1.659, "Si95": 2.289, "Si90": 2.323, "Si99": 2.606}, "bond_angles_degrees": [96.8, 102.0, 106.9, 109.7, 112.5, 128.9], "iao_charge": 0.56, "iao_charge_in_the_clean_stack": 1.06}], "distances_across_the_defect_angstrom": {"Si99–Si98": 2.61}, "new_bonds_angstrom": {"Si98–Si99": 2.61}, "largest_move_of_a_host_atom_angstrom": {"within 5 Å": 0.27, "beyond": 0.21}, "included_correction_for_periodic_images_eV": 0.0}], "passivated_in_HSE06": [{"charge": "0", "net_spin_moment_mu_B": 0, "atoms": [{"atom": "H209", "bonds_angstrom": {"Si99": 1.518}, "iao_charge": -0.19}, {"atom": "O210", "bonds_angstrom": {"H211": 0.963, "Si98": 1.654}, "bond_angles_degrees": [118.2], "iao_charge": -0.83}, {"atom": "H211", "bonds_angstrom": {"O210": 0.963}, "iao_charge": 0.41}, {"atom": "Si99", "bonds_angstrom": {"H209": 1.518, "O190": 1.648, "Si92": 2.315, "Si91": 2.317}, "bond_angles_degrees": [93.4, 94.2, 100.3, 115.5, 119.5, 121.7], "iao_charge": 0.71, "iao_charge_in_the_clean_stack": 1.09}, {"atom": "Si98", "bonds_angstrom": {"O203": 1.624, "O210": 1.654, "Si95": 2.261, "Si90": 2.315}, "bond_angles_degrees": [103.9, 106.6, 107.9, 110.0, 111.2, 117.0], "iao_charge": 1.05, "iao_charge_in_the_clean_stack": 1.06}], "distances_across_the_defect_angstrom": {"Si99–Si98": 4.04}, "new_bonds_angstrom": {"Si98–O210": 1.65, "Si99–H209": 1.52, "O210–H211": 0.96}, "largest_move_of_a_host_atom_angstrom": {"within 5 Å": 0.86, "beyond": 0.17}, "included_correction_for_periodic_images_eV": 0.0, "near_atoms_angstrom": {"O210": [0.76, -0.74, 0.15], "H211": [0.98, -0.31, 0.99], "Si99": [-1.26, 0.78, -0.77], "O190": [-1.38, 0.87, 0.87], "Si98": [1.88, -1.75, -0.52], "Si92": [0.44, 1.85, -1.93], "Si91": [-2.27, -0.97, -1.89], "H209": [-2.32, 1.78, -1.18], "O200": [2.29, 1.15, 2.12], "Si131": [-2.73, 1.36, 1.63], "O108": [-0.1, -3.71, -0.15], "O203": [2.71, -2.45, 0.68], "Si90": [0.6, -3.34, -1.63], "Si105": [2.94, 2.17, 0.98], "Si95": [3.38, -0.6, -1.76], "O183": [0.59, 0.9, 4.09], "O196": [-3.38, 2.67, 0.93], "Si83": [-0.96, 3.13, -3.3], "Si88": [-3.71, 0.42, -3.13], "Si104": [-3.88, 3.36, -0.48], "Si89": [-2.41, 4.39, -2.0], "Si75": [-2.35, 1.76, -4.55], "Si96": [-5.05, 1.82, -1.75]}}], "hydrogen's_vibrations_in_r²SCAN": {"charge": "0", "stretches_with_only_that_bond's_atoms_moving_per_cm": [{"bond": "Si99–H209", "length_angstrom": 1.514, "with_H": {"harmonic": 2003, "anharmonic_fundamental": 1920}, "with_D": {"harmonic": 1441, "anharmonic_fundamental": 1398}}, {"bond": "O210–H211", "length_angstrom": 0.967, "with_H": {"harmonic": 3726, "anharmonic_fundamental": 3542}, "with_D": {"harmonic": 2713, "anharmonic_fundamental": 2614}}]}, "higher_forms_with_the_passivant": {"charge 0": {"r²SCAN": [{"eV_higher": 0.14, "net_spin_moment_mu_B": 0, "new_bonds_angstrom": {"Si98–O210": 1.64, "Si99–H209": 1.47, "O210–H211": 0.97}}, {"eV_higher": 0.45, "net_spin_moment_mu_B": 0, "new_bonds_angstrom": {"Si98–H209": 1.48, "Si99–O210": 1.65, "O210–H211": 0.96}}]}}, "charges_tried_and_not_held_with_the_passivant": {"r²SCAN": {"+2": "a hole lay in the stack's own filled states, wholly or in part", "+1": "a hole lay in the stack's own filled states, wholly or in part"}}, "run_times": ["r²SCAN relaxation in our DFT code, 13 runs (207 to 208 atoms): 37 to 337 s each on 16 vCPUs (AMD EPYC, Intel Xeon).", "search of the defect's forms with the learned potential PET-MAD, 4 runs (207 to 210 atoms): 197 to 380 s each on 16 vCPUs (AMD EPYC, Intel Xeon).", "r²SCAN single point with a search for lower states in our DFT code, 2 runs (207 to 208 atoms): 67 to 87 s each on 16 vCPUs (AMD EPYC).", "r²SCAN rough single points on the proposed forms in our DFT code, 7 runs (207 to 210 atoms): 20 to 88 s each on 16 vCPUs (AMD EPYC, AMD EPYC 9755, Intel Xeon, Intel Xeon 6975P-C).", "relaxations with a learned potential, and not DFT, 4 runs (207 to 210 atoms): 5 to 16 s each on one shared H100.", "HSE06 relaxation in our DFT code, 2 runs (207 to 208 atoms): 10 to 17 s each on one H200.", "HSE06 single point with a search for lower states in our DFT code, 2 runs (207 to 208 atoms): 24 to 27 s each on one H200.", "HISS single point with a search for lower states in our DFT code, 2 runs (207 to 208 atoms): 39 to 50 s each on one H200.", "TASK single point with a search for lower states in our DFT code, 2 runs (207 to 208 atoms): 72 to 76 s each on 16 vCPUs (AMD EPYC).", "r²SCAN relaxation in our DFT code, 10 runs (210 atoms): 10 to 20 s each on one H100.", "r²SCAN single point with a search for lower states in our DFT code (210 atoms): 10 s on one H100.", "HSE06 relaxation in our DFT code (210 atoms): 13 s on one H100.", "HSE06 single point with a search for lower states in our DFT code (210 atoms): 27 s on one H100.", "HISS single point with a search for lower states in our DFT code (210 atoms): 41 s on one H100.", "r²SCAN displacements of hydrogen in our DFT code (210 atoms): 495 s on 16 vCPUs (AMD EPYC 9755)."]}